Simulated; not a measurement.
{"formula": "BaMgZn2Al2", "space_group": "P-3m1", "property": "plasma frequency and Fermi velocity", "method": {"name": "r²SCAN", "program": "The DFT code and BoltzTraP2 26.3.1", "known_error": "In our tests on 28 metals, its plasma frequencies missed the measured ones by 13% in the median and were mostly too high, most of all in the magnets Fe and FeSn, at 1.7 and 2.6 times the measured."}, "notes": ["BoltzTraP2 interpolated the bands from 415 irreducible k-points. The sums over the Fermi surface are at 300 K, without spin–orbit coupling. The plasma frequency is Drude's, unscreened. All electrons are taken to have one mean free path λ, which isn't calculated. Correlations that make electrons heavier are left out."], "values": {"plasma_frequency_eV": 4.35, "rms_fermi_velocity_1e5_m_per_s": 6.12, "resistivity_times_mean_free_path_1e-16_ohm_m2": 16.9, "lowest_plasma_frequency_eV": 3.75, "highest_plasma_frequency_eV": 4.62, "resistivity_times_mean_free_path_along_best_axis_1e-16_ohm_m2": 15.6, "resistivity_times_mean_free_path_along_worst_axis_1e-16_ohm_m2": 20.6}, "structure": {"cell": {"a": 4.465, "c": 7.944}, "sites": [["Ba", "1a", 0, 0, 0], ["Mg", "1b", 0, 0, 0.5], ["Zn", "2d", "1/3", "2/3", 0.3173], ["Al", "2d", "1/3", "2/3", 0.6872]], "relaxed_in": "r²SCAN", "starting_structure": "a calculated one from the Alexandria database"}, "ground_state": {"method": "r²SCAN", "program": "dft", "energy_above_hull_meV_per_atom": 32, "magnetic_order": "none"}, "notes_on_the_results": {"notes": ["The plasma frequency is 4.62 eV in the ab plane and 3.75 along c, with a root mean square of 4.35. On their own k-mesh, these sums have 0.44 states per eV and atom at the Fermi level.", "The resistivity times λ is 15.6 × 10⁻¹⁶ Ω m² in the ab plane and 20.6 along c, with a harmonic mean of 16.9."]}, "run_times": {"this_property": ["r²SCAN single point with band energies, 2 runs (6 atoms, 375 k-points): 10 s (bands at 76 k-points) and 13 s (bands at 202 k-points) on 4 vCPUs (AMD EPYC).", "r²SCAN single point with band energies, 3 runs (6 atoms, 375 k-points): from 5 s to 8 s (both of those: bands at 320 k-points) on 16 vCPUs (AMD EPYC), summing to 20 s.", "BoltzTraP2, band interpolation and Boltzmann transport, 3 runs (6 atoms, 6 bands): from 9 s (76 irreducible k-points) to 11 s (415 irreducible k-points) on 4 vCPUs (AMD EPYC), summing to 31 s.", "Together these used 8.9 vCPU-minutes."]}}